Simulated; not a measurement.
{"formula": "Ba2ZnSi2O7", "space_group": "C2/c", "property": "point defect", "of": {"defect": "Mn on Zn's site"}, "method": {"name": "HSE06 supercell at one k-point, with the atoms held where r²SCAN left them after a search in PBEsol, and corrected for its size", "program": "VASP 6.6.1, with our DFT code for the band gap and the permittivities, and pydefect 0.10.1 for the correction", "known_error": "Twelve levels of V to Ni in five semiconductors, none an oxide or halide, lay 0.2 eV too near the valence band on average and up to 0.75."}, "notes": ["Charges from +3 to −1 were calculated, in a supercell of 72 atoms whose images lie 9.6 Å apart. There, at one mean-value k-point, away from Γ, VASP relaxed 33 defect structures with PBEsol, and then, with r²SCAN, the best at each charge that the defect held. A relaxation stops, often at its first step in the second functional, once it is predicted to gain under 4 meV more in the first or 8 meV in the second, and that gain is counted. One that runs out of steps may have up to 50 meV left. The size correction (after Kumagai and Oba) uses a static permittivity of 7.6 to 9.8 by axis.", "VASP then ran HSE06 on four of the defect's structures and on the perfect cell, with the atoms held. Those are the states that were stable in r²SCAN or might become so, with any other spin that lay lowest in PBEsol but that neither of the two could hold, and the hybrid hasn't tested any other charge. The valence-band top is the perfect cell's highest level, moved by r²SCAN's step from its k-point to the true top, and the gap of 5.9 eV is HSE06's by our DFT code.", "Where Mn has a partly filled d or f shell, its levels are less sure, since its structures and spins come from semilocal functionals, and a hybrid too can misplace such a shell.", "Only the nearest neighbours are listed, so longer bonds may be left out.", "The remaining notes are on the crystal's structure and ground state.", "The gap in r²SCAN is typically 20 to 30% too narrow, by our tests."], "caution": "Some of these results are doubtful; see the notes after them.", "structure": {"cell": {"a": 8.44, "b": 10.74, "c": 8.448, "beta": 111.07}, "sites": [["Ba", "8f", 0.2263, 0.0424, 0.4738], ["Zn", "4e", 0, 0.7416, 0.25], ["Si", "8f", 0.1141, 0.2816, 0.1371], ["O", "4e", 0, 0.3333, 0.25], ["O", "8f", 0.0286, 0.3525, 0.9555], ["O", "8f", 0.1093, 0.1323, 0.1322], ["O", "8f", 0.199, 0.1573, 0.7649]], "relaxed_in": "r²SCAN", "starting_structure": "a measured one from the Crystallography Open Database"}, "values": {"host_band_gap_eV": 5.92, "stable_charges": [2, 1, 0], "transition_levels": [{"charges": "+2/+1", "above_valence_band_eV": 0.46, "below_conduction_band_eV": 5.46}, {"charges": "+1/0", "above_valence_band_eV": 1.84, "below_conduction_band_eV": 4.07}]}, "ground_state": {"method": "r²SCAN", "program": "our DFT code", "energy_above_hull_meV_per_atom": 0, "magnetic_order": "none"}, "notes_on_the_results": {"notes": ["As the Fermi level rises through the gap, the defect's charge goes from +2 to +1, then 0. (+2/+1) lies 0.46 eV above the valence-band top and 5.46 eV below the conduction-band bottom. (+1/0) lies 1.84 eV above the valence-band top and 4.07 eV below the conduction-band bottom. No negative state was found to be stable in the gap.", "Counting from the valence-band top, the study from r²SCAN's energies, in the same gap, has (+2/+1) at 1.04 eV; (+1/0) at 2.23 eV.", "At a charge of +2, with three unpaired electrons and 95% of the atoms' spin on one Mn, it has 5 O at 1.81 to 2.05 Å, where Zn had 4 O at 1.96 Å, and lies 0.3 Å off the site, and one O atom has moved 1.0 Å towards the defect's site. At a charge of +1, with four unpaired electrons and 96% of the atoms' spin on one Mn, it has 4 O at 1.85 to 1.88 Å, where Zn had 4 O at 1.96 Å. At a charge of 0, with five unpaired electrons and 96% of the atoms' spin on one Mn, it has 4 O at 2.03 Å, where Zn had 4 O at 1.96 Å.", "HSE06 often makes so wide a gap too narrow, by a few tenths of an eV or, in the widest, by over 2 eV, so levels may lie further from one edge or both than is given, and one just inside the true gap may be missed."]}, "run_times": {"this_property": ["Our DFT code, r²SCAN single point (24 atoms, 30 k-points): 13 s on 4 vCPUs (AMD EPYC).", "Our DFT code, HSE06 single point with band energies (24 atoms, 18 k-points, bands at 1 k-point): 77 s on 16 vCPUs (AMD EPYC).", "Our DFT code, r²SCAN single point with band energies (24 atoms, 63 k-points, bands at 4 k-points): 9 s on 16 vCPUs (AMD EPYC).", "Our DFT code, r²SCAN DFPT Γ-point phonons, permittivity and Born charges with their ground state (24 atoms, 30 k-points, further k-points of its own for the field's response): 55 s on 16 vCPUs (Intel Xeon).", "pydefect, finite-size charge corrections, 36 runs: 2 to 4 s each on 4 vCPUs, summing to 97 s.", "Its runs, timed or not, include those on the perfect crystal, and the semilocal search for the defect's structures."]}}